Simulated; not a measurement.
{"series": "The ions of NiF₂₋ₙ(iPr-amd)ₙ, in the gas", "what_changes": "the number of F ligands that iPr-amd replaces, n", "about": "These values are gathered from the members' own records, and the series may have further members that aren't given here. A pair of members is compared in the methods that have both. The methods disagree on it if two put it in opposite orders, each by more than any stated margin, and it's otherwise too close to tell if one is within that margin. Signs are counted likewise. A percentage is null where the mean size is within the margin. Agreement between methods doesn't show that they're right.", "quantities": [{"quantity": "the vertical ionisation energy, in eV", "methods_and_checks": ["Single points in PySCF, in a triple-zeta basis with diffuse functions (quadruple zeta for CCSD(T)), on ωB97X-D3(BJ) structures, with a shared spin–orbit shift and, unless the value is vertical, zero-point energy. A member may never have been made. The check that follows covers only the members that are marked as within it. On 24 measured vertical ionisation energies of transition metals' compounds (d⁰ and d¹⁰ halides and oxides, metallocenes and two carbonyls), ωB97M-V is off by a mean of 0.22 eV (2.3%), which passes the limit of 5% that was set beforehand, as do its trends."], "members": [{"member": "NiF2", "ωB97M-V": 12.5, "PBE0-D3(BJ)": 12.18, "r²SCAN-D4": 11.78, "B2GP-PLYP-D3(BJ)": 12.56, "CCSD(T)": 12.51}, {"member": "NiF(iPr-amd)", "note": "In B2GP-PLYP-D3(BJ), NiF(iPr-amd)⁺ at the neutral's structure slid away from the electronic state that it started in.", "ωB97M-V": 7.87, "PBE0-D3(BJ)": 7.7, "r²SCAN-D4": 7.65, "B2GP-PLYP-D3(BJ)": 7.92}], "agreement": {"margin": 0.05, "all methods": {"on_each_member's_sign": {"agree": 2, "disagree": 0}, "on_each_pair's_order": {"agree": 1, "disagree": 0}}, "PBE0-D3(BJ) against ωB97M-V": {"on_each_member's_sign": {"agree": 2, "disagree": 0}, "on_each_pair's_order": {"agree": 1, "disagree": 0}, "mean_difference": -0.245, "mean_absolute_difference_as_percent_of_the_mean_size": 2.4, "mean_absolute_difference_in_changes_between_members_as_percent_of_their_mean_size": 3.2}, "r²SCAN-D4 against ωB97M-V": {"on_each_member's_sign": {"agree": 2, "disagree": 0}, "on_each_pair's_order": {"agree": 1, "disagree": 0}, "mean_difference": -0.47, "mean_absolute_difference_as_percent_of_the_mean_size": 4.6, "mean_absolute_difference_in_changes_between_members_as_percent_of_their_mean_size": 10.8}, "B2GP-PLYP-D3(BJ) against ωB97M-V": {"on_each_member's_sign": {"agree": 2, "disagree": 0}, "on_each_pair's_order": {"agree": 1, "disagree": 0}, "mean_difference": 0.055, "mean_absolute_difference_as_percent_of_the_mean_size": 0.5, "mean_absolute_difference_in_changes_between_members_as_percent_of_their_mean_size": 0.2}}}, {"quantity": "the adiabatic ionisation energy, in eV", "methods_and_checks": ["Single points in PySCF, in a triple-zeta basis with diffuse functions (quadruple zeta for CCSD(T)), on ωB97X-D3(BJ) structures, with a shared spin–orbit shift and, unless the value is vertical, zero-point energy. A member may never have been made. Each ion has the lowest form that any start reached. Other isomers weren't searched for, and may lie lower. The check that follows covers only the members that are marked as within it. On 23 measured adiabatic ionisation energies of transition metals' compounds (small oxides, carbonyls, Cp compounds and three monofluorides), ωB97M-V is off by a mean of 0.22 eV (2.9%), which passes the limit of 5% that was set beforehand, as do its trends."], "members": [{"member": "NiF2", "ωB97M-V": 12.28, "PBE0-D3(BJ)": 11.97, "r²SCAN-D4": 11.67, "B2GP-PLYP-D3(BJ)": 12.34, "CCSD(T)": 12.28}, {"member": "NiF(iPr-amd)", "note": "The doublet of NiF(iPr-amd)⁺ lies too close to its quartet to be sure of its spin.", "ωB97M-V": 7.6, "PBE0-D3(BJ)": 7.43, "r²SCAN-D4": 7.36, "B2GP-PLYP-D3(BJ)": 7.65}], "agreement": {"margin": 0.05, "all methods": {"on_each_member's_sign": {"agree": 2, "disagree": 0}, "on_each_pair's_order": {"agree": 1, "disagree": 0}}, "PBE0-D3(BJ) against ωB97M-V": {"on_each_member's_sign": {"agree": 2, "disagree": 0}, "on_each_pair's_order": {"agree": 1, "disagree": 0}, "mean_difference": -0.24, "mean_absolute_difference_as_percent_of_the_mean_size": 2.4, "mean_absolute_difference_in_changes_between_members_as_percent_of_their_mean_size": 3.0}, "r²SCAN-D4 against ωB97M-V": {"on_each_member's_sign": {"agree": 2, "disagree": 0}, "on_each_pair's_order": {"agree": 1, "disagree": 0}, "mean_difference": -0.425, "mean_absolute_difference_as_percent_of_the_mean_size": 4.3, "mean_absolute_difference_in_changes_between_members_as_percent_of_their_mean_size": 7.9}, "B2GP-PLYP-D3(BJ) against ωB97M-V": {"on_each_member's_sign": {"agree": 2, "disagree": 0}, "on_each_pair's_order": {"agree": 1, "disagree": 0}, "mean_difference": 0.055, "mean_absolute_difference_as_percent_of_the_mean_size": 0.6, "mean_absolute_difference_in_changes_between_members_as_percent_of_their_mean_size": 0.2}}}, {"quantity": "the adiabatic electron affinity, in eV", "methods_and_checks": ["Single points in PySCF, in a triple-zeta basis with diffuse functions (quadruple zeta for CCSD(T)), on ωB97X-D3(BJ) structures, with a shared spin–orbit shift and, unless the value is vertical, zero-point energy. A member may never have been made. Each ion has the lowest form that any start reached. Other isomers weren't searched for, and may lie lower. The check that follows covers only the members that are marked as within it. On 36 measured adiabatic electron affinities of transition metals' compounds (mostly oxides and carbonyls, with only two halides), ωB97M-V is off by a mean of 0.20 eV (9.8%), which passes the limit of 12% that was set beforehand, as do its trends."], "members": [{"member": "NiF2", "note": "In the reference determinant of B2GP-PLYP-D3(BJ), NiF2⁻ is a mixture of spins (⟨S²⟩ is 1.19, against 0.75 for a pure doublet), which makes B2GP-PLYP-D3(BJ) less sure.", "ωB97M-V": 2.22, "PBE0-D3(BJ)": 2.14, "r²SCAN-D4": 2.08, "B2GP-PLYP-D3(BJ)": 2.16, "CCSD(T)": 2.22}, {"member": "NiF(iPr-amd)", "ωB97M-V": 1.14, "PBE0-D3(BJ)": 1.04, "r²SCAN-D4": 1.02, "B2GP-PLYP-D3(BJ)": 1.58}], "agreement": {"margin": 0.05, "all methods": {"on_each_member's_sign": {"agree": 2, "disagree": 0}, "on_each_pair's_order": {"agree": 1, "disagree": 0}}, "PBE0-D3(BJ) against ωB97M-V": {"on_each_member's_sign": {"agree": 2, "disagree": 0}, "on_each_pair's_order": {"agree": 1, "disagree": 0}, "mean_difference": -0.09, "mean_absolute_difference_as_percent_of_the_mean_size": 5.4, "mean_absolute_difference_in_changes_between_members_as_percent_of_their_mean_size": 1.9}, "r²SCAN-D4 against ωB97M-V": {"on_each_member's_sign": {"agree": 2, "disagree": 0}, "on_each_pair's_order": {"agree": 1, "disagree": 0}, "mean_difference": -0.13, "mean_absolute_difference_as_percent_of_the_mean_size": 7.7, "mean_absolute_difference_in_changes_between_members_as_percent_of_their_mean_size": 1.9}, "B2GP-PLYP-D3(BJ) against ωB97M-V": {"on_each_member's_sign": {"agree": 2, "disagree": 0}, "on_each_pair's_order": {"agree": 1, "disagree": 0}, "mean_difference": 0.19, "mean_absolute_difference_as_percent_of_the_mean_size": 14.9, "mean_absolute_difference_in_changes_between_members_as_percent_of_their_mean_size": 46.3}}}, {"quantity": "the peak of the total cross section for ionisation by electrons, in Å²", "methods_and_checks": ["The binary-encounter-Bethe (BEB) model, on PySCF's Hartree–Fock orbitals with its threshold moved to DFT's ionisation energy, or on G₀W₀'s levels from ωB97X-D3(BJ). Both have core potentials beyond Ne. On 1 measured peak cross section of a transition metal's compound, BEB on Hartree–Fock's levels is off by 0.30 Å² (2.0%), but that is too few to judge."], "members": [{"member": "NiF2", "BEB on Hartree–Fock's levels": 4.67, "BEB on G₀W₀'s levels": 5.67}, {"member": "NiF(iPr-amd)", "BEB on Hartree–Fock's levels": 26.2, "BEB on G₀W₀'s levels": 29.9}], "agreement": {"BEB on G₀W₀'s levels against BEB on Hartree–Fock's levels": {"on_each_member's_sign": {"agree": 2, "disagree": 0}, "on_each_pair's_order": {"agree": 1, "disagree": 0}, "mean_difference": 2.35, "mean_absolute_difference_as_percent_of_the_mean_size": 15.2, "mean_absolute_difference_in_changes_between_members_as_percent_of_their_mean_size": 12.5}}}, {"quantity": "the mean static electronic polarisability, in Å³", "methods_and_checks": ["ωB97M-V without its VV10 term, in PySCF, with all electrons in x2c-TZVPPall and diffuse functions. The polarisability is the electronic part alone, from the dipole in small static fields. The check that follows covers only the members that are marked as within it. On 16 measured polarisabilities (of hydrides, halides, three metallocenes and OsO4), ωB97M-V is off by a mean of 0.31 Å³ (3.6%), which passes the limit of 6% that was set beforehand, as do its trends."], "members": [{"member": "NiF2", "ωB97M-V": 3.47}, {"member": "NiF(iPr-amd)", "ωB97M-V": 20.9}]}]}